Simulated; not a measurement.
{"series": "ZrO2 with n Ge on cation sites, in a cell of 32 formula units, as a (111) film at -2% strain", "what_changes": "the number n", "about": "These values are gathered from the members' own records, and the series may have further members that aren't given here. A pair of members is compared in the methods that have both. The methods disagree on it if two put it in opposite orders, each by more than any stated margin, and it's otherwise too close to tell if one is within that margin. Signs are counted likewise. A percentage is null where the mean size is within the margin. Agreement between methods doesn't show that they're right.", "quantities": [{"quantity": "the tetragonal (P4₂/nmc) phase's energy over that of the polar phase in the film's named orientation, in meV per formula unit"}, {"quantity": "the best-oriented polar phase's energy over that of the polar phase in the film's named orientation, in meV per formula unit"}, {"quantity": "the polar phase's gap, in eV", "methods_and_checks": ["DFT, from structures that the learned potential PET-MAD proposed. Each semilocal functional has its own relaxations, and any other method is a single point on those of r²SCAN+rVV10. A film is a bulk cell, strained from its own composition's stress-free polar phase. The gap counts a defect's level. The nearest checks against measurements follow. The HSE06 gap, against a film of Hf0.5Zr0.5O2: 6% too high on 1 value (mark 10%). This met our marks."], "agreement": {"margin": 0.03, "all methods": {"on_each_pair's_order": {"agree": 1, "disagree": 0}}}}, {"quantity": "the barrier to uniform reversal by the tetragonal structure, in meV per formula unit"}, {"quantity": "the barrier to uniform reversal across the cation planes, in meV per formula unit"}, {"quantity": "the barrier on the lowest free path found, in meV per formula unit"}, {"quantity": "the polarisation that reverses by the tetragonal structure, in μC/cm²", "methods_and_checks": ["DFT, from structures that the learned potential PET-MAD proposed. Each semilocal functional has its own relaxations, and any other method is a single point on those of r²SCAN+rVV10. A film is a bulk cell, strained from its own composition's stress-free polar phase. The nearest checks against measurements follow, for r²SCAN+rVV10. The polarisation by the tetragonal route, against spontaneous ones inferred from Y-doped HfO2 films: 12% off on 3 values (mark 20%). This met our marks. That polarisation, against √3 times the remanent one of (111) HfO2 films with Ce, Y or Zr: 2.1 times as large on 5 values (mark 20%); the changes are 46% off; 2 of 2 go the right way. This missed our marks. A remanent value counts only the part of a film that is polar and switches."], "agreement": {"margin": 0.3, "all methods": {"on_each_pair's_order": {"agree": 1, "disagree": 0}}}}, {"quantity": "the polarisation that reverses across the cation planes, in μC/cm²", "methods_and_checks": ["DFT, from structures that the learned potential PET-MAD proposed. Each semilocal functional has its own relaxations, and any other method is a single point on those of r²SCAN+rVV10. A film is a bulk cell, strained from its own composition's stress-free polar phase. The nearest checks against measurements follow, for r²SCAN+rVV10. The polarisation by the tetragonal route, against spontaneous ones inferred from Y-doped HfO2 films: 12% off on 3 values (mark 20%). This met our marks. That polarisation, against √3 times the remanent one of (111) HfO2 films with Ce, Y or Zr: 2.1 times as large on 5 values (mark 20%); the changes are 46% off; 2 of 2 go the right way. This missed our marks. A remanent value counts only the part of a film that is polar and switches."], "agreement": {"margin": 0.3, "all methods": {"on_each_pair's_order": {"agree": 1, "disagree": 0}}}}]}